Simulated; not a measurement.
{"formula": "ScCrO3", "space_group": "Pnma", "property": "surface energy and band edges", "of": {"face": "(0 0 1)", "termination": "2 O, with O at 0.23 Å beneath it as cut"}, "method": {"name": "r²SCAN+U (U = 1 eV on Cr) on a slab, with HSE06 for the band edges that are marked so", "program": "dft", "known_error": "Magnets with a gap are untested, and on ten faces of other crystals ionisation energies were on average 0.8 eV too low in r²SCAN and 0.4 eV off in HSE06, and up to 1.7 and 1.1 too low. No slab in those tests had a U."}, "notes": ["Those differ slightly, which adds to the error of any difference between the runs, and can by itself fail a check.", "The slab was started in the crystal's magnetic order, and no other was tried at the face.", "The band edges are the crystal's own, and leave out the face's states in the gap.", "The moments are sizes, for each element's outermost atoms, however deep those lie. Each is within a sphere whose radius is about 0.4 of its atom's shortest bond, so a change in that bond at the face changes the value by that alone.", "The cut breaks 15.1 Sc–O (2.07 to 2.35 Å) and 10.1 Cr–O (1.96 Å) bonds per nm², for the two new faces together.", "With a U, the d or f electrons at a face may have several states, and no other was sought.", "The slab is bare and stoichiometric. A learned potential (PET-OMat) chose its cut and starting positions, from which r²SCAN+U relaxed it, with its middle held. A reconstruction may have been missed.", "The remaining notes are on the crystal's structure and ground state.", "In our tests on oxides, the gap in r²SCAN with a U missed measured ones by 0.5 eV on average, and was about as often too wide as too narrow.", "r²SCAN+U can choose the wrong magnetic order, or give one to a crystal that really has none."], "structure": {"cell": {"a": 5.359, "b": 7.403, "c": 5.026}, "sites": [["Sc", "4c", 0.0718, 0.25, 0.4748], ["Cr", "4a", 0, 0, 0], ["O", "4c", 0.4395, 0.25, 0.6388], ["O", "8d", 0.1911, 0.5701, 0.6847]], "relaxed_in": "r²SCAN+U (U = 1 eV on Cr)", "starting_structure": "a calculated one from the Materials Project", "slab": {"atoms": 80, "thickness_A": 20.1, "surface_cell": {"a": 5.36, "b": 7.4, "gamma": 90.0}}}, "values": {"surface_energy_J_per_m2": 1.94, "ionisation_energy_eV": 5.59, "electron_affinity_eV": 2.69, "ionisation_energy_hse06_eV": 6.44, "electron_affinity_hse06_eV": 2.09, "gap_at_face_eV": 2.17, "filled_surface_states_above_valence_top_eV": 0.24, "empty_surface_states_below_conduction_bottom_eV": 0.48, "tensile_surface_stress_averaged_over_directions_N_per_m": 2.1, "outer_atoms_move_out_from_slab_middle_A": {"O": -0.18}, "moment_within_spheres_of_topmost_atoms_μB": {"Cr": 2.3}, "their_moment_within_spheres_in_the_crystal_μB": {"Cr": 2.36}}, "ground_state": {"method": "r²SCAN+U", "program": "dft", "energy_above_hull_meV_per_atom": 23, "magnetic_order": "antiferromagnetic"}, "notes_on_the_results": {"notes": ["Another cut of this face gives 2.05 J/m²."]}, "run_times": {"this_property": ["The learned potential PET-OMat, first guess at the structure, which DFT may not use (20 atoms): 11 s on 4 vCPUs (AMD EPYC).", "The learned potential PET-OMat, screening and relaxations of candidate slabs, 5 runs: from 96 s (at most 96 atoms, 1 face) to 7.0 min (at most 200 atoms, 3 faces) on 16 vCPUs, summing to 17 min.", "r²SCAN+U relaxation in a fixed cell, 8 runs (spin-polarised, cell with vacuum): from 59 s (40 atoms, 12 k-points, 6 steps) to 3.0 min (120 atoms, 6 k-points, 5 steps) on 16 vCPUs, summing to 14 min.", "r²SCAN+U single point, 14 runs (spin-polarised): from 24 s (40 atoms, 6 k-points, cell with vacuum) to 2.5 min (60 atoms, 16 k-points, cell with vacuum) on 16 vCPUs, summing to 17 min.", "r²SCAN+U single point, 4 runs (20 atoms, spin-polarised): from 23 s (4×4×4 k-mesh) to 38 s (60 k-points) on 4 vCPUs (AMD EPYC), summing to 1.9 min.", "r²SCAN+U single point with band energies, 4 runs (spin-polarised, cell with vacuum): from 1.7 min (60 atoms, 12 k-points, bands at 22 k-points) to 4.6 min (80 atoms, 12 k-points, bands at 22 k-points) on 16 vCPUs (AMD EPYC), summing to 14 min.", "r²SCAN+U single point with band energies (20 atoms, 32 k-points, bands at 1 k-point, spin-polarised): 16 s on 4 vCPUs (AMD EPYC).", "HSE06 single point with band energies (20 atoms, 32 k-points, bands at 1 k-point, spin-polarised): 46 s on 16 vCPUs (AMD EPYC).", "HSE06 single point (80 atoms, 4 k-points, spin-polarised, cell with vacuum): 70 min on 32 vCPUs (AMD EPYC).", "HSE06 single point, 3 runs (6 k-points, spin-polarised, cell with vacuum): from 16 min (40 atoms) to 57 min (60 atoms) on 16 vCPUs (AMD EPYC), summing to 2.0 h.", "r²SCAN+U single point (60 atoms, 121 k-points, spin-polarised, cell with vacuum): 49 min on 32 vCPUs (AMD EPYC).", "Together these used 113 vCPU-hours.", "These runs were for 5 cuts of its faces together."]}}